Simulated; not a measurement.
{"formula": "Ag2CdO4", "space_group": "I4_1/a", "property": "Seebeck coefficient against doping and temperature", "of": {"carriers": "holes"}, "method": {"name": "Boltzmann equation at a constant relaxation time, on r²SCAN's bands with spin–orbit coupling", "program": "The DFT code and BoltzTraP2 26.3.1"}, "notes": ["BoltzTraP2 interpolated the bands from 154 k-points that symmetry leaves distinct, and misses further points near the edges by about 2 meV.", "Each mass is that of one parabolic band with as many holes and the same conductivity or Seebeck coefficient. Those are of the holes alone, and count the undoped crystal's own among them.", "The values without an axis are for grains of all orientations side by side.", "While one sign of carrier conducts, the coefficient depends on how the relaxation time changes with energy, and not on its length. The second set of values has scattering in proportion to the density of states, which in doped crystals missed measurements by more, nearly always falling short, and sometimes had the wrong sign.", "Doping only moves the Fermi level in the static crystal's bands, which is crude at 10²¹ per cm³. Phonon drag and polarons are left out, and whether the crystal can be so doped or so heated isn't calculated.", "The remaining notes are on the crystal's structure and ground state.", "The gap of an oxide of Zn, Cd, In or tetravalent Sn in r²SCAN is often half the real one."], "caution": "Some of these results are doubtful; see the notes after them.", "structure": {"origin_choice": 2, "cell": {"a": 5.874, "c": 10.033}, "sites": [["Ag", "8c", 0, 0, 0], ["Cd", "4b", 0, 0.25, 0.625], ["O", "16f", 0.1541, 0.0503, 0.8245]], "relaxed_in": "r²SCAN", "starting_structure": "a guess, made by putting other elements into another crystal's structure, and relaxing or resizing it with learned potentials"}, "values": {"net_doping_per_cm3": [1e+18, 1e+19, 1e+20, 1e+21], "seebeck_coefficient_microvolt_per_K": {"300 K": [802, 604, 406, 210], "600 K": [855, 660, 462, 264], "900 K": [-198, 582, 494, 297]}, "seebeck_coefficient_with_scattering_by_density_of_states_microvolt_per_K": {"300 K": [767, 568, 372, 189], "600 K": [823, 665, 468, 273], "900 K": [-598, 140, 501, 313]}, "seebeck_coefficient_by_axis_microvolt_per_K": {"a": {"300 K": [800, 602, 404, 206], "600 K": [848, 653, 455, 256], "900 K": [-203, 574, 487, 290]}, "c": {"300 K": [814, 616, 418, 224], "600 K": [882, 688, 490, 292], "900 K": [-182, 609, 516, 319]}}, "conductivity_over_relaxation_time_1e18_per_ohm_m_s": {"300 K": [0.0055, 0.055, 0.54, 5.0], "600 K": [0.0039, 0.039, 0.38, 3.7], "900 K": [0.019, 0.036, 0.33, 3.2]}, "conductivity_over_relaxation_time_by_axis_1e18_per_ohm_m_s": {"a": {"300 K": [0.0068, 0.068, 0.67, 6.2], "600 K": [0.0046, 0.046, 0.46, 4.4], "900 K": [0.022, 0.041, 0.38, 3.6]}, "c": {"300 K": [0.0029, 0.029, 0.28, 2.7], "600 K": [0.0024, 0.024, 0.24, 2.3], "900 K": [0.013, 0.025, 0.23, 2.3]}}, "undoped_seebeck_coefficient_microvolt_per_K": {"600 K": -514, "900 K": -380}, "undoped_seebeck_coefficient_with_scattering_by_density_of_states_microvolt_per_K": {"600 K": -916, "900 K": -615}, "undoped_seebeck_coefficient_by_axis_microvolt_per_K": {"a": {"600 K": -522, "900 K": -380}, "c": {"600 K": -478, "900 K": -379}}, "undoped_conductivity_over_relaxation_time_1e18_per_ohm_m_s": {"600 K": 0.00041, "900 K": 0.022}, "undoped_conductivity_over_relaxation_time_by_axis_1e18_per_ohm_m_s": {"a": {"600 K": 0.0005, "900 K": 0.026}, "c": {"600 K": 0.00023, "900 K": 0.015}}, "undoped_carriers_of_each_sign_per_cm3": {"600 K": 2.4e+16, "900 K": 1.4e+18}, "fermi_level_below_the_valence_band_top_eV": {"300 K": [-0.19, -0.13, -0.07, 0.0], "600 K": [-0.42, -0.31, -0.19, -0.06], "900 K": [-0.62, -0.49, -0.31, -0.13]}, "conductivity_mass_in_electron_masses": {"300 K": [5.2, 5.2, 5.2, 5.6], "600 K": [7.3, 7.3, 7.3, 7.6], "900 K": [8.6, 8.6, 8.7, 8.9]}, "seebeck_mass_in_electron_masses": {"300 K": [11, 11, 11, 10], "600 K": [8.5, 8.5, 8.4, 8.2], "900 K": [7.3, 7.3, 7.3, 7.1]}, "highest_power_factor_over_relaxation_time_1e10_W_per_m_K2_s": {"300 K": 22, "600 K": 26, "900 K": 28}, "doping_at_that_power_factor_per_cm3": {"300 K": 1e+21, "600 K": 1e+21, "900 K": 1e+21}, "seebeck_coefficient_at_that_power_factor_microvolt_per_K": {"300 K": 210, "600 K": 264, "900 K": 297}, "gap_of_these_bands_eV": 1.11}, "ground_state": {"method": "r²SCAN", "program": "dft", "energy_above_hull_meV_per_atom": 0, "magnetic_order": "none"}, "notes_on_the_results": {"notes": ["The undoped crystal's own electrons and holes change the coefficient by 10 μV/K or more up to 10¹⁹ per cm³ at 900 K, and the second set's often at heavier doping and lower temperature too. Those values, of which some even have their sign reversed, hang on the gap, and on giving electrons and holes the same relaxation time. r²SCAN usually makes a gap too narrow. HSE06 gives these bands a gap of 2.15 eV.", "The holes are so heavy that they may hop rather than move in bands, which the calculation assumes.", "The bands have a gap of 1.11 eV, against a gap of 1.11 eV without spin–orbit coupling.", "Within 0.3 eV of their top, the valence bands have maxima at a point near k = (0.18, 0.1, 0) (4 valleys), at a point near k = (0.61, 0.07, 0.01) (4 valleys, 0.01 eV lower), at Γ (one valley, 0.03 eV lower), at a point near k = (0.06, 0.26, 0.01) (4 valleys, 0.17 eV lower) and further off at other points. Here k is in the reciprocal axes of the conventional cell. Valleys with a barrier of under 15 meV between them count as one.", "The undoped values hang on the gap, and the coefficient above all on the assumption that electrons and holes have the same relaxation time. At 600 K they hold only for a perfect crystal, since a real one's defects can outnumber so few carriers. At 600 K the coefficient can be tens of μV/K off, since the sums count no state over 18 kT from the Fermi level. At 300 K the gap is too wide for the sums to give them.", "The highest power factor is sought among the dopings of 10¹⁷ to 10²¹ per cm³ that give the coefficient the carriers' own sign, and leave the Fermi level within 0.5 eV of the gap. At 300, 600 and 900 K it is still rising at one of those limits."], "on_the_method": {"known_error": "In our only tests with gaps over 1 eV in r²SCAN, on three oxides and TiCoSb, whose gaps reach 2.2 eV, it fell short of all 14 measured coefficients, typically by a third."}}, "run_times": {"this_property": ["r²SCAN+SOC single point with band energies, 2 runs (14 atoms, 4×4×4 k-mesh): 14 s (bands at 39 k-points) and 35 s (bands at 147 k-points) on 16 vCPUs (AMD EPYC).", "BoltzTraP2, band interpolation and Boltzmann transport (14 atoms, 14 bands, 154 irreducible k-points): 7 s on 4 vCPUs (AMD EPYC).", "BoltzTraP2, band interpolation and search for valleys (14 atoms, 14 bands, 154 irreducible k-points): 2 s on 4 vCPUs (AMD EPYC).", "Together these used 14 vCPU-minutes."]}}